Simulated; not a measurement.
{"material": "amorphous SiO₂/largely crystalline HfO₂ with an oxide layer of W, at 3.6×10¹⁴ cations/cm²", "family": "thinner and thicker dipole layers between amorphous silica and largely crystalline hafnia", "design": {"dopant": "W", "codopant": null, "share": 50, "cations": 4}, "added_cations_1e14_per_cm2": {"W": 3.63}, "method": "Learned potentials made this structure. NEP89 quenched the two films, and PET-MAD relaxed them, and then, with every mass set to 25 u, melted the middle of the stack at 5000 K, held it at 3200 K for 4.5 ps, cooled it to 1400 K in 9 ps and then to 100 K, and relaxed it. r²SCAN at 500 eV (PAW, Γ point, dipole correction) then relaxed it for up to 12 steps, towards 0.12 eV/Å. Atoms tagged 0 stayed where the potentials put them, and those tagged 2 moved as one body. The undoped stacks' and crystalline oxides' values were calculated beforehand in the DFT code, with the same PAW files. A threshold shift is the vacuum step of a blank, which is the same stack with a layer of HfO₂, less this stack's. The blank's layer has as many cations as this one. What HSE06 adds to the blank is taken from a blank with eight. No cell was tested for whether bonds still join the silica to the hafnia.", "check_against_measurements": "At this dose the method failed its check. With La, Al and Y, mean shifts from the blank were 0.165 V off, where predicting no shift gives 0.166, though the three came out in the measured order. From the stack with no layer, which wasn't the check's zero, they were 0.05 V off. The measured values were interpolated or scaled from other doses, and the other elements and quantities are unchecked at this one. No measured shift was compared for W.", "limits": "There is no silicon channel, gate metal or fixed charge, and the layer was put at the interface by hand. The potentials have no explicit long-range electrostatics. PET-MAD's energies favour large dipoles more than r²SCAN's do, so it probably exaggerates differences between layers. The slab's free faces can set its gap. The melt's height is fixed by an assumed volume for each oxide, which the added thickness mostly repeats.", "note": "This is one small glass. Its step scatters from glass to glass by 0.6 to 1.2 V, depending on the layer, so only the mean of many is a prediction. A state's shares are as the DFT code divides it among the atoms, and another division would give other shares.", "zero_of_the_shifts": "The blank only adds HfO₂ to HfO₂, which should shift nothing, yet its vacuum step lies 0.21 ± 0.05 V from that of the stack with no layer, for an unknown cause. So the zero of these shifts is unsure by about that much, and those from the blank were mostly more negative than the measured ones. This layer's mean shift is negative from the blank and positive from the stack with no layer, so the calculation doesn't show which way it moves a threshold.", "threshold_shift_of_all_cells_V": {"mean": -0.189, "standard_error": 0.075, "cells": 126, "mean_from_the_stack_with_no_layer": 0.023}, "r2SCAN": {"vacuum_step_hafnia_less_silica_eV": -1.487, "slab_gap_eV": 3.203, "highest_filled_state_shares": {"Si": 0.0, "O": 0.95, "Hf": 0.05, "W": 0.0}, "lowest_empty_state_shares": {"Si": 0.0, "O": 0.4, "Hf": 0.05, "W": 0.55}, "threshold_shift_V": 0.153, "largest_force_left_eV_per_angstrom": 0.116, "dopants": {"W": {"effective_coordination_number": 4.63, "oxygen_bond_angstrom": 1.841, "share_of_its_oxygens_on_Si": 0.16, "share_of_its_oxygens_on_Hf": 0.68}}, "Si_O_Si_bridges": 45, "oxygens_on_one_Si": 6, "O_O_bonds": 0}, "structure_from_the_learned_potentials": {"cell_angstrom": [10.5, 10.5, 29.0], "elements": "Si O O Si Si O O O O Si O O O Si O Si O Si O O O O Si O Si Si Si Si O O Si O O O Si Si Si Si O O O O Si O O O Si O O O O O O O O Si O O O O O O O O O Si O Si O Si O Si O O O Hf O O Hf O Hf Hf Hf O O Hf Hf O Hf O O O Hf O Hf O O O O O Hf Hf O O Hf O Hf O O O O O O Hf Hf O O Hf O O O O O Hf O Hf O O O Hf O Hf O O O Hf Hf O O Hf O O O O O O O O W O O O O O O W W W O O", "tags": "0111101011101010110111000111001100110100100001010011111111011110001000012122112121212112222112111121222122111121111221221211222222122112121121211111111111111111", "positions_angstrom": [[6.169, 8.598, 8.663], [1.81, 0.13, 16.301], [9.618, 3.11, 9.977], [9.837, 9.963, 11.118], [7.525, 6.155, 11.902], [3.147, 6.063, 6.904], [1.984, 7.184, 11.556], [7.966, 6.501, 6.16], [5.286, 8.349, 10.006], [7.563, 9.01, 12.923], [6.606, 3.576, 14.192], [3.481, 0.656, 8.324], [6.13, 5.5, 12.401], [1.668, 5.991, 7.594], [6.255, 9.487, 12.142], [1.436, 3.488, 6.295], [1.66, 8.72, 13.568], [1.291, 10.251, 13.292], [7.749, 8.847, 8.854], [8.432, 1.932, 15.549], [4.997, 0.537, 10.407], [0.792, 10.406, 11.732], [9.06, 3.06, 6.64], [9.16, 4.525, 7.285], [2.323, 1.757, 8.511], [9.839, 4.125, 11.232], [5.444, 4.229, 13.145], [1.831, 5.967, 10.554], [2.502, 4.258, 5.282], [5.231, 5.897, 5.504], [8.656, 7.741, 9.596], [8.531, 4.901, 11.767], [0.892, 1.212, 9.033], [1.892, 6.64, 9.074], [5.024, 9.53, 11.114], [1.166, 3.342, 13.43], [6.396, 6.218, 6.648], [2.777, 7.93, 12.725], [6.425, 4.864, 7.585], [9.197, 1.808, 7.674], [7.853, 7.404, 12.883], [5.918, 7.503, 7.503], [6.14, 3.351, 7.008], [2.119, 2.193, 6.959], [5.834, 2.175, 8.078], [3.009, 2.667, 9.742], [3.899, 4.96, 5.931], [3.758, 9.022, 12.009], [10.445, 3.09, 5.7], [4.702, 3.563, 6.259], [3.792, 3.817, 18.275], [2.269, 2.767, 12.341], [0.415, 5.216, 10.732], [10.303, 3.326, 12.552], [3.373, 6.911, 13.829], [3.285, 3.359, 11.218], [4.781, 3.309, 11.941], [9.233, 0.542, 10.069], [7.493, 2.953, 6.126], [4.294, 4.63, 14.186], [7.589, 6.86, 10.448], [9.849, 8.487, 10.396], [0.031, 0.102, 14.2], [9.209, 6.753, 8.492], [0.376, 6.528, 6.673], [5.028, 0.92, 8.742], [8.794, 9.835, 12.326], [9.854, 1.72, 9.156], [5.696, 10.062, 8.242], [9.309, 6.097, 7.043], [1.32, 4.409, 7.655], [2.954, 5.486, 14.519], [7.369, 10.152, 21.901], [3.653, 0.97, 17.874], [2.115, 2.416, 23.666], [5.619, 3.788, 22.191], [2.026, 0.996, 19.822], [0.222, 6.039, 17.932], [3.871, 6.371, 23.294], [2.142, 8.742, 20.101], [2.119, 3.786, 22.193], [5.332, 10.152, 18.064], [9.118, 9.038, 22.194], [4.952, 0.233, 15.869], [5.622, 5.226, 23.717], [7.349, 1.962, 19.55], [0.386, 7.338, 19.577], [7.368, 7.626, 21.709], [0.371, 6.373, 23.294], [0.366, 7.625, 21.709], [9.119, 7.668, 23.667], [4.329, 6.232, 17.874], [2.0, 10.082, 18.391], [5.621, 10.476, 23.716], [10.338, 1.104, 15.818], [5.449, 1.09, 19.668], [9.139, 6.187, 19.853], [7.291, 0.342, 18.201], [2.116, 7.666, 23.669], [0.412, 8.824, 18.24], [2.118, 9.037, 22.195], [7.371, 6.373, 23.293], [3.864, 7.625, 21.71], [5.712, 3.614, 19.866], [0.369, 1.124, 23.291], [0.369, 10.151, 21.903], [0.335, 2.248, 19.592], [9.133, 9.889, 16.408], [0.155, 0.901, 17.958], [5.686, 8.77, 19.802], [0.365, 2.374, 21.707], [5.542, 6.193, 19.951], [9.146, 3.55, 20.008], [9.163, 4.763, 18.331], [7.398, 7.267, 19.646], [9.119, 10.476, 23.717], [3.862, 2.374, 21.708], [1.967, 4.92, 17.899], [0.371, 4.902, 21.904], [2.12, 10.475, 23.718], [9.103, 1.0, 19.942], [5.616, 2.418, 23.662], [2.023, 3.519, 20.048], [3.883, 7.52, 19.562], [2.122, 5.225, 23.718], [3.869, 1.124, 23.292], [9.116, 2.418, 23.663], [3.869, 4.901, 21.903], [5.617, 7.667, 23.665], [9.119, 3.788, 22.191], [8.136, 8.208, 18.023], [7.37, 1.124, 23.29], [3.868, 10.15, 21.904], [3.651, 8.906, 18.087], [2.682, 0.546, 13.819], [5.618, 9.038, 22.192], [3.714, 2.224, 19.57], [7.364, 2.377, 21.706], [7.22, 5.61, 18.287], [9.157, 9.982, 18.533], [9.12, 5.226, 23.717], [9.116, 8.724, 20.158], [7.37, 4.903, 21.901], [0.406, 3.539, 17.961], [2.22, 6.27, 19.435], [8.687, 4.628, 16.047], [8.159, 7.076, 15.583], [5.908, 4.073, 16.786], [7.716, 8.625, 16.108], [3.462, 2.596, 15.651], [0.828, 2.562, 14.812], [7.357, 9.436, 14.463], [6.04, 8.642, 16.784], [1.673, 4.86, 13.722], [7.858, 3.009, 17.85], [7.47, 3.414, 15.882], [5.416, 4.919, 18.422], [3.338, 0.905, 15.548], [3.033, 4.931, 10.875], [2.522, 5.463, 16.077]]}, "structure_after_r2SCAN": {"cell_angstrom": [10.5, 10.5, 29.0], "elements": "Si O O Si Si O O O O Si O O O Si O Si O Si O O O O Si O Si Si Si Si O O Si O O O Si Si Si Si O O O O Si O O O Si O O O O O O O O Si O O O O O O O O O Si O Si O Si O Si O O O Hf O O Hf O Hf Hf Hf O O Hf Hf O Hf O O O Hf O Hf O O O O O Hf Hf O O Hf O Hf O O O O O O Hf Hf O O Hf O O O O O Hf O Hf O O O Hf O Hf O O O Hf Hf O O Hf O O O O O O O O W O O O O O O W W W O O", "tags": "0111101011101010110111000111001100110100100001010011111111011110001000012122112121212112222112111121222122111121111221221211222222122112121121211111111111111111", "positions_angstrom": [[6.169, 8.598, 8.663], [1.738, 0.341, 16.162], [9.63, 3.132, 9.944], [9.875, 9.962, 11.06], [7.456, 6.19, 11.837], [3.147, 6.063, 6.904], [1.963, 7.28, 11.535], [7.966, 6.501, 6.16], [5.231, 8.357, 9.971], [7.569, 9.026, 12.828], [6.538, 3.722, 14.059], [3.481, 0.656, 8.324], [6.016, 5.592, 12.256], [1.668, 5.991, 7.594], [6.323, 9.524, 11.98], [1.436, 3.488, 6.295], [1.637, 8.862, 13.526], [1.299, 10.389, 13.197], [7.749, 8.847, 8.854], [8.368, 2.136, 15.415], [4.98, 0.575, 10.392], [0.83, 10.455, 11.626], [9.06, 3.06, 6.64], [9.16, 4.525, 7.285], [2.323, 1.757, 8.511], [9.771, 4.185, 11.178], [5.353, 4.335, 13.036], [1.778, 6.033, 10.569], [2.502, 4.258, 5.282], [5.231, 5.897, 5.504], [8.673, 7.76, 9.575], [8.418, 4.906, 11.675], [0.892, 1.212, 9.033], [1.892, 6.64, 9.074], [5.017, 9.56, 11.061], [1.098, 3.494, 13.365], [6.396, 6.218, 6.648], [2.748, 8.048, 12.695], [6.425, 4.864, 7.585], [9.197, 1.808, 7.674], [7.797, 7.411, 12.853], [5.918, 7.503, 7.503], [6.14, 3.351, 7.008], [2.119, 2.193, 6.959], [5.834, 2.175, 8.078], [2.982, 2.709, 9.712], [3.899, 4.96, 5.931], [3.767, 9.115, 12.002], [10.445, 3.09, 5.7], [4.702, 3.563, 6.259], [3.703, 4.106, 18.121], [2.18, 2.861, 12.294], [0.342, 5.314, 10.74], [10.223, 3.426, 12.522], [3.335, 7.051, 13.813], [3.222, 3.417, 11.178], [4.716, 3.344, 11.887], [9.211, 0.549, 10.058], [7.493, 2.953, 6.126], [4.214, 4.753, 14.071], [7.569, 6.921, 10.41], [9.9, 8.498, 10.325], [0.025, 0.313, 14.044], [9.209, 6.753, 8.492], [0.376, 6.528, 6.673], [5.028, 0.92, 8.742], [8.875, 9.768, 12.294], [9.854, 1.72, 9.156], [5.696, 10.062, 8.242], [9.309, 6.097, 7.043], [1.32, 4.409, 7.655], [2.889, 5.614, 14.436], [7.26, 10.444, 21.719], [3.537, 1.247, 17.693], [2.006, 2.708, 23.485], [5.51, 4.08, 22.009], [1.924, 1.288, 19.656], [0.113, 6.294, 17.779], [3.762, 6.663, 23.112], [2.039, 9.02, 19.926], [2.01, 4.078, 22.012], [5.24, 10.428, 17.902], [9.009, 9.33, 22.012], [4.953, 0.553, 15.774], [5.512, 5.518, 23.536], [7.245, 2.232, 19.391], [0.276, 7.604, 19.404], [7.258, 7.918, 21.528], [0.262, 6.665, 23.112], [0.257, 7.917, 21.528], [9.009, 7.96, 23.485], [4.306, 6.544, 17.666], [1.893, 10.345, 18.24], [5.511, 10.768, 23.535], [10.257, 1.278, 15.667], [5.33, 1.371, 19.5], [9.03, 6.454, 19.692], [7.192, 0.607, 18.055], [2.007, 7.958, 23.487], [0.309, 9.082, 18.077], [2.009, 9.329, 22.013], [7.261, 6.665, 23.111], [3.754, 7.917, 21.529], [5.632, 3.891, 19.691], [0.26, 1.416, 23.11], [0.26, 10.443, 21.722], [0.206, 2.507, 19.421], [9.024, 10.091, 16.254], [0.056, 1.145, 17.803], [5.589, 9.04, 19.633], [0.256, 2.666, 21.526], [5.423, 6.446, 19.795], [9.022, 3.821, 19.84], [9.046, 5.036, 18.161], [7.283, 7.521, 19.489], [9.01, 10.768, 23.535], [3.753, 2.666, 21.526], [1.825, 5.132, 17.798], [0.261, 5.194, 21.722], [2.01, 10.767, 23.536], [9.0, 1.269, 19.783], [5.507, 2.71, 23.481], [1.901, 3.82, 19.836], [3.789, 7.791, 19.381], [2.012, 5.517, 23.537], [3.76, 1.416, 23.11], [9.007, 2.71, 23.481], [3.76, 5.193, 21.722], [5.507, 7.959, 23.484], [9.01, 4.08, 22.01], [8.033, 8.465, 17.888], [7.26, 1.416, 23.108], [3.759, 10.442, 21.722], [3.557, 9.194, 17.931], [2.678, 0.69, 13.722], [5.509, 9.33, 22.011], [3.612, 2.499, 19.393], [7.255, 2.669, 21.525], [7.125, 5.887, 18.114], [9.049, 10.241, 18.374], [9.011, 5.518, 23.535], [9.018, 8.994, 19.99], [7.261, 5.195, 21.72], [0.26, 3.784, 17.8], [2.131, 6.558, 19.246], [8.617, 4.842, 15.865], [7.993, 7.244, 15.507], [5.829, 4.314, 16.621], [7.591, 8.817, 15.986], [3.342, 2.823, 15.491], [0.766, 2.76, 14.767], [7.284, 9.577, 14.316], [5.918, 8.883, 16.651], [1.612, 5.014, 13.615], [7.768, 3.252, 17.691], [7.406, 3.618, 15.737], [5.324, 5.19, 18.228], [3.292, 1.128, 15.451], [2.973, 4.989, 10.872], [2.446, 5.604, 15.985]]}, "run_times": ["melt and quench of 2 cells with the learned potential PET-MAD, 64 runs (160 atoms): 2,167 to 4,503 s each on 4 vCPUs (AMD EPYC, Intel Xeon).", "r²SCAN relaxation, 128 runs (160 atoms): 120 to 863 s each on 16 vCPUs (AMD EPYC, Intel Xeon).", "HSE06 single point, 4 runs (160 atoms): 440 to 1,287 s each on 16 vCPUs (AMD EPYC, Intel Xeon)."]}